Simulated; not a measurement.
{"formula": "PbCO3", "space_group": "Pnma", "property": "Bader charges", "method": {"name": "r²SCAN, with Bader's analysis of the density", "program": "our DFT code", "known_error": "In our tests on over 100 crystals, our DFT code's and VASP's mean charges of an element differed by 0.01 e in the median, and by about 0.3 e at most, in perchlorates, where our DFT code's match a calculation with all the electrons."}, "notes": ["A Bader charge is not an oxidation state: in a salt it's usually smaller, and in an alloy it also counts how the atoms share the space.", "Our own script averages the atoms' charges, and gives any maximum of the density on a bond between two like atoms of a non-metal or metalloid to those atoms.", "The values leave out spin–orbit coupling.", "The remaining notes are on the crystal's structure and ground state.", "The gap in r²SCAN is typically 20 to 30% too narrow, by our tests.", "With spin–orbit coupling a gap in r²SCAN is usually too narrow, so it needn't be nearer the real one than the gap without."], "structure": {"cell": {"a": 6.095, "b": 5.189, "c": 8.529}, "sites": [["Pb", "4c", 0.2459, 0.25, 0.0831], ["C", "4c", 0.0886, 0.25, 0.7397], ["O", "4c", 0.097, 0.25, 0.5887], ["O", "8d", 0.0906, 0.0351, 0.8154]], "relaxed_in": "r²SCAN", "starting_structure": "a measured one from the Crystallography Open Database"}, "values": {"mean_charges_e": {"Pb": 1.55, "C": 2.32, "O": -1.29}, "mean_basin_volumes_Å3": {"Pb": 20.9, "C": 3.0, "O": 14.5}}, "ground_state": {"method": "r²SCAN", "program": "our DFT code", "energy_above_hull_meV_per_atom": 0, "magnetic_order": "none"}, "run_times": {"this_property": ["Our DFT code, r²SCAN single point with Bader charges (20 atoms, 144 k-points): 22 s on 4 vCPUs (AMD EPYC)."]}}